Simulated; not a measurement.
{"formula": "ZrHg2In", "space_group": "P4/mmm", "property": "optical response and colour of a metal", "method": {"name": "r²SCAN", "program": "dft", "known_error": "In our tests on 21 metals, its reflectance near 633 nm missed the measured one by 4 percentage points in the median, but by 19 to 28 in copper, TiN and AuAl₂, and in an earlier test by 38 in VN."}, "notes": ["The spectrum is that of independent particles, without local fields or spin–orbit coupling. The free electrons' damping isn't calculated, but taken as 0.1 eV. The transitions between bands are smeared by 0.1 eV, and their lifetimes, which would smooth peaks and dips, are left out.", "A reflectance is a flat surface's at normal incidence, and the colour is that of its mirror reflection in daylight. They and ε are means over polarisations. The film is free-standing and has that mean ε, and the sunlight is AM1.5G. The sphere is far smaller than the wavelength, and a value for a range is a mean over photon energy.", "The lowest plasmon is taken as the first energy at which ε₁ rises through zero with an ε₂ under 2, or under 5 if that zero is sharp. The strongest peak of energy loss can lie far higher. Over 8 eV ε₁ often grazes zero, so the plasmon can be many eV wide, and another zero could have counted. Its energy hasn't been tested against measurement."], "structure": {"cell": {"a": 4.373, "c": 4.479}, "sites": [["Zr", "1a", 0, 0, 0], ["Hg", "2e", 0, 0.5, 0.5], ["In", "1c", 0.5, 0.5, 0]], "relaxed_in": "r²SCAN", "starting_structure": "a calculated one from the Alexandria database"}, "values": {"unscreened_plasma_energy_of_free_electrons_eV": 4.6, "least_unscreened_plasma_energy_over_polarisations_eV": 4.33, "polarisation_of_plasmon_and_onset": "none, as they are those of the mean ε", "lowest_plasmon_eV": 11.97, "interband_onset_eV": null, "reflectance_percent": {"450 nm": 57, "550 nm": 64, "633 nm": 63, "650 nm": 62}, "permittivity_at_633_nm": {"ε1": 2.8, "ε2": 39}, "interband_ε2": {"0.5 eV": 17, "0.75 eV": 21, "1 eV": 21, "1.25 eV": 21, "1.5 eV": 27, "2 eV": 37, "3 eV": 15, "5 eV": 9.8}, "colour_CIELAB": {"L*": 84, "a*": -3, "b*": 6, "C*": 6}, "sunlight_absorbed_by_an_opaque_piece_percent": 42, "daylight_through_a_10_nm_film_percent": 14, "width_of_hyperbolic_range_eV": 0.0, "absorption_of_a_small_sphere_in_water_um2_per_um3": {"400 to 700 nm": 13, "700 to 1350 nm": 3.9}, "mean_interband_ε2_from_800_to_2500_nm": 21}, "ground_state": {"method": "r²SCAN", "program": "dft", "energy_above_hull_meV_per_atom": 0, "magnetic_order": "none"}, "notes_on_the_results": {"notes": ["The free electrons' plasma energy is 4.60 eV (4.7 across c and 4.3 along c). The mean ε₁ first rises through zero at 0.83 eV, but with an ε₂ of 25 that is too damped to count as a plasmon. The lowest zero that is sharp, or has little loss, is the plasmon at 11.97 eV.", "Up to 8 eV, the mean ε₂ of the transitions between bands has a local peak of 39 at 1.9 eV. It is already over 1 at 0.3 eV, the lowest energy that is looked at, so no onset is given. A clear window, in which it stays under 1 just above the plasmon, is looked for only where the plasmon lies under 5 eV.", "The absorption of a small sphere of it in water has no strong, clear peak between 0.5 and 5 eV, but rises to 52 μm² per μm³ by 5 eV. The sphere's plasmon needs ε₁ near −3.5 and a small ε₂.", "From 0.75 eV to 0.88 eV, ε₁ is negative for one polarisation and positive for another. But to count as hyperbolic it has to be larger in size than ε₂ in both, and no such range is 0.05 eV wide. Within that stretch it comes nearest at 0.80 eV, where ε is −4.3 + 25i across c and 3.8 + 24i along c."]}, "run_times": {"this_property": ["r²SCAN single point with independent-particle optics (4 atoms, 686 k-points, 64 bands, k·p interpolation between the k-points): 39 s on 4 vCPUs (Intel Xeon)."]}}